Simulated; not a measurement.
{"material": "amorphous Zr₈₅Ta₉La₆ oxide", "nominal_atomic_percent": {"La": 1.99, "O": 66.83, "Ta": 2.99, "Zr": 28.19}, "how_its_cells_were_made": "The learned potential PET-MAD-S 1.6 cooled 6 melts of about 100 atoms (starting temperature 3800 to 4300 K) at 83 to 94 K/ps, with its pressure corrected to DFT's, to 45% of their starting temperature, and then to 300 K in a few ps. VASP, in r²SCAN+rVV10 without spin, then relaxed each glass's atoms and volume at 0 K. Springs kept the hot anions from pairing. So fast a quench leaves more disorder than a real glass has, and the composition may really crystallise or unmix.", "cells": 6, "density": {"method": "The volume that VASP's r²SCAN+rVV10 gave after the learned potential's quench.", "known_error": "It was 4% from the measured density (root mean square) in 45 oxide glasses and dense films.", "g_per_cm3": 5.81}, "thermal_conductivity": {"method": "Calculated by the harmonic theory of Allen and Feldman, in r²SCAN+rVV10 without spin, by our plane-wave PAW DFT code. That relaxed each cell's atoms again at its volume, to 0.003 eV/Å, and found its force constants by perturbation theory, at 500 eV and Γ. They were interpolated to 4×4×4 wavevectors, with the long-ranged forces of the Born charges. A mode's diffusivity sums its couplings to the others by the heat flux, and we gave that sum's delta function a Gaussian's standard deviation of 1.1 to 1.2 meV, which is four spacings of the lower half of the modes. The modes have Bose–Einstein statistics, and the structure is frozen at every temperature. Anharmonicity, the long free paths of sound waves, any electrons' heat and a film's interfaces are left out.", "known_error": "It usually reads low, and it failed its check on films. For about 55 bulk oxide glasses at room temperature, it gave a median 0.8 of the measured value, and 0.65 to 1.1 for eight in ten. About a quarter of those were measured as diffusivities, which we multiplied by our own heat capacities. For 19 oxide and nitride films the median was 0.8 too, but that range was 0.5 to 1.6, and it predicted the changes between one laboratory's films no better than assuming none. In–Zn and In–Ga–Zn oxides read 0.45 to 0.75, and no oxide of Hf or Zr could be checked. Other temperatures are nearly unchecked, and the cold values can be much lower still, as Si₃N₄'s was at 100 K.", "numerical_tests": "In tests on three to fourteen oxide cells each, other k-points, a higher cutoff or HSE06 moved the value at 300 K by under 2%. Twice the atoms moved Al₂O₃'s by 2%, and SiO₂'s by −1 ± 8%. VASP's force constants, with our own sum, agreed within 3% in two cells.", "at_300_k_w_per_m_k": 0.957, "its_standard_error_over_the_cells": 0.01, "by_cell_at_300_k_w_per_m_k": {"1": 1.01, "2": 0.97, "3": 0.935, "4": 0.952, "5": 0.932, "6": 0.945}, "thermal_diffusivity_at_300_k_mm2_per_s": 0.387, "by_temperature_w_per_m_k": {"100 K": 0.455, "150 K": 0.651, "200 K": 0.791, "250 K": 0.889, "300 K": 0.957, "400 K": 1.04, "500 K": 1.09, "600 K": 1.11}}, "minimum_thermal_conductivity": {"method": "Cahill and Pohl's formula, for comparison, with the speeds of sound from Voigt's averages of VASP's r²SCAN+rVV10 elastic constants. For those a learned potential proposed how the ions follow a strain.", "known_error": "For about 75 oxides and nitrides, the value at 300 K was a median 1.0 times the measured one, and 0.7 to 1.6 for eight in ten. Such cells' Young's moduli average about a fifth under the measured ones, so the speeds are probably a tenth low.", "longitudinal_and_transverse_speeds_km_per_s": [5.66, 2.88], "at_300_k_w_per_m_k": 1.0, "at_high_temperature_w_per_m_k": 1.2}, "thermodynamics": {"method": "Our harmonic sums over the same r²SCAN+rVV10 modes of our DFT code, at constant volume.", "known_error": "They weren't checked against measurements. They leave out anharmonicity, expansion, the glass transition and the configurational entropy.", "heat_capacity_j_per_g_k": {"100 K": 0.167, "150 K": 0.261, "200 K": 0.334, "250 K": 0.387, "300 K": 0.426, "400 K": 0.474, "500 K": 0.501, "600 K": 0.517}, "vibrational_entropy_at_300_k_j_per_k_and_mole_of_atoms": 19.3, "zero_point_energy_mev_per_atom": 67.7}, "vibrations": {"method": "Our sums over the same harmonic r²SCAN+rVV10 modes and Allen–Feldman diffusivities of our DFT code, with the cells pooled. A participation ratio is 1 where all atoms share a mode's energy equally.", "known_error": "They weren't checked against measurements. In four cells of various glasses, VASP's wavenumbers agreed within about 5 cm⁻¹ (root mean square). So small a cell describes the lowest band poorly, and overstates a localised mode's participation ratio.", "columns": ["per cent of the modes", "their mean diffusivity in mm²/s", "per cent of the conductivity at 300 K", "their mean participation ratio at Γ", "per cent of the infrared intensity at Γ, by the Born charges of every cell"], "by_wavenumber_per_cm": {"0 to 50": [1.4, 0.992, 4.7, 0.15, 0.2], "50 to 100": [5.8, 0.582, 11.4, 0.24, 0.9], "100 to 150": [8.7, 0.476, 13.6, 0.3, 1.9], "150 to 200": [9.2, 0.434, 12.7, 0.37, 3.4], "200 to 250": [9.1, 0.407, 11.4, 0.41, 6.8], "250 to 300": [8.9, 0.359, 9.4, 0.44, 12.0], "300 to 350": [8.4, 0.331, 7.8, 0.45, 14.1], "350 to 400": [7.8, 0.319, 6.5, 0.42, 15.7], "400 to 450": [7.6, 0.328, 6.0, 0.39, 12.5], "450 to 500": [7.6, 0.303, 5.2, 0.35, 11.2], "500 to 550": [6.7, 0.285, 3.9, 0.32, 7.3], "550 to 600": [5.4, 0.276, 2.8, 0.3, 4.7], "600 to 650": [3.1, 0.254, 1.3, 0.27, 3.5], "650 to 700": [3.3, 0.277, 1.4, 0.28, 1.6], "700 to 750": [3.4, 0.272, 1.3, 0.25, 1.6], "750 to 800": [2.2, 0.19, 0.5, 0.16, 1.1], "800 to 850": [1.3, 0.092, 0.1, 0.08, 1.1], "850 to 900": [0.2, 0.07, 0.0, 0.05, 0.2], "900 to 950": [0.1, 0.017, 0.0, 0.03, 0.1]}}, "dielectric_response": {"method": "Perturbation theory in r²SCAN+rVV10 by our DFT code, on a shifted 2×2×2 mesh, with the ions' part from the harmonic modes at Γ. One soft mode can dominate that part in a cell, so these are medians over every cell.", "known_error": "These weren't themselves checked against measurements. In 356 oxide cells both constants were a median 2% above those of a method in VASP, whose static constant erred by about 25% against measured oxides. That one was 1.6 to 1.8 times too high for five of nine films with much La or Zr, and only 0.4 to 0.6 of the four highest measured constants, those of Nb₂O₅, SrTa₂O₆, LaLuO₃ and a bismuth borate.", "electronic_dielectric_constant": 4.66, "static_dielectric_constant": 25.0, "mean_born_charges_e": {"La": 4.42, "O": -2.59, "Ta": 5.91, "Zr": 5.18}}, "run_times": ["r²SCAN+rVV10 relaxation, perturbation theory with a field and Allen–Feldman sums in our DFT code, 6 runs (97 to 102 atoms): 538 to 625 s each on 16 vCPUs (AMD EPYC)."]}